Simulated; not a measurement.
{"formula": "Sc12Ni6In", "space_group": "Im-3", "property": "a calculation that gave no result", "of": {"calculation": "magnetocrystalline anisotropy", "settings": {"functional": "r2SCAN", "self-consistent": false}}, "method": {"name": "magnetocrystalline anisotropy, for the crystal as relaxed in r²SCAN", "program": "dft"}, "caution": "The crystal's structure or ground state is in some doubt; see the notes after the results.", "structure": {"cell": {"a": 9.019}, "sites": [["Sc", "24g", 0, 0.1896, 0.298], ["Ni", "12e", 0.1286, 0, 0.5], ["In", "2a", 0, 0, 0]], "relaxed_in": "r²SCAN", "starting_structure": "a calculated one from the Alexandria database"}, "ground_state": {"method": "r²SCAN", "program": "dft", "energy_above_hull_meV_per_atom": 13, "magnetic_order": "ferromagnetic", "kind_of_order_is_decided_in_this_method": false}, "notes_on_the_results": {"notes": ["No orbital moments are given, since the spins' response to spin–orbit coupling could not be solved. By its cubic symmetry the crystal has no anisotropy of second order.", "The remaining notes are on the crystal's structure and ground state.", "The magnetic order is undecided, since the lowest states are too close to rank with confidence. DFT often gives a metal weak moments that the real one lacks, so this one's may not be real."]}, "run_times": {"this_calculation": ["r²SCAN single point with force-theorem magnetic anisotropy, stopped by an error (19 atoms, 5×5×5 k-mesh, spin-polarised): 23 s on 16 vCPUs (AMD EPYC)."]}}